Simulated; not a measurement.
{"material": "amorphous Al₀.₇Si₀.₃O₁.₆₅ on Ge", "family": "amorphous insulators on silicon, germanium and other cubic channels", "design": {"channel": "Ge", "host": "Al", "guest": "Si", "share": 0.3, "nitrogen": 0}, "what": "one cell of amorphous Al₀.₇Si₀.₃O₁.₆₅", "formula": "Al32O76Si14", "method": "Quenched from the melt with the learned potential PET-MAD, which also gave the vibrations, and relaxed with its cell in r²SCAN (our DFT code). The gap with vibrations is from one snapshot, so its difference from the gap at rest is noisy. A gap is at Γ. It passes over one filled level for every 20 anions, and up to as many empty ones that are spread over fewer than ten atoms. Our DFT code is version 0.2.0, and VASP is version 6.6.1, in our patched build r10. PET-MAD gives forces in two ways, as the gradient of its energy and by a quicker direct prediction, which needn't agree with it. This cell was quenched with the gradient, and the glasses in the method's own check against measurements with the direct forces. The optical permittivity is from r²SCAN in VASP.", "check_against_measurements": {"summary": "This method failed its check, against internal photoemission from one group on 12 channels and photoemission from seven groups on silicon. Between channels, a change in the insulator's conduction edge over the channel's valence edge was 0.68 eV off (root mean square), where 0.5 was allowed and predicting no change gives 0.70. A change of insulator was 0.69 eV off for electrons, against 0.64, and 0.87 for holes, against 0.92. Without silica, both were about twice as far off as predicting no change. Against internal photoemission, the conduction edges of insulators other than silica lay 0.5 eV too low on silicon, on average, and 0.5 eV too high on germanium. Barriers for holes were 0.7 eV too high on average, and Al₂O₃'s and HfO₂'s on silicon 0.9 to 2.3 eV too high. Nine of the alloy channels weren't compared, SiGe among them. The channel's gap, which the barrier for electrons subtracts, is unchecked, as are the density, the permittivity and the bonds.", "properties": {}}, "caveats": ["By our own rule, a cell is partly crystallised if its cations' strongest Bragg peak is over half a perfect crystal's. Glassy ones have 0.15 to 0.4 of it, and some lie between.", "The hybrid's gaps of these glasses can miss those of real films by about 2 eV either way. Silica's is 9.9 eV against a measured 8.9 (Afanas'ev and Stesmans, 2000)."], "quench_ps": 14.4, "partly_crystallised": false, "density_g_cm3": 2.527, "optical_permittivity_zz": 2.399, "gap_ev": {"r2scan": 4.365, "hse06": 5.464, "dielectric_dependent_pbe0": 7.909, "dielectric_dependent_pbe0_with_vibrations": 7.75}, "cations": {"Al": {"anions_around": 4.188, "median_bond_angstrom": 1.783}, "Si": {"anions_around": 4.0, "median_bond_angstrom": 1.623}}, "largest_force_left_ev_angstrom": 0.032, "structure_from_learned_potential": {"lattice_angstrom": [[11.749, 0.0, 0.0], [0.0, 11.749, 0.0], [0.0, 0.0, 11.749]], "sites_fractional": [["O", 0.372, 0.16, 0.7972], ["O", 0.7953, 0.6269, 0.1147], ["O", 0.8898, 0.4975, 0.9234], ["O", 0.1335, 0.3732, 0.1108], ["Al", 0.7303, 0.7137, 0.8425], ["O", 0.0348, 0.6075, 0.0797], ["O", 0.8433, 0.1268, 0.8614], ["Al", 0.1329, 0.6262, 0.3949], ["Al", 0.6511, 0.9425, 0.2311], ["Si", 0.3549, 0.0811, 0.4528], ["O", 0.8422, 0.1672, 0.4497], ["O", 0.0152, 0.0695, 0.6595], ["O", 0.1624, 0.5379, 0.2726], ["Al", 0.9528, 0.122, 0.9588], ["O", 0.4263, 0.5822, 0.9021], ["Al", 0.141, 0.411, 0.3567], ["O", 0.9209, 0.0013, 0.0417], ["Si", 0.5222, 0.8776, 0.4657], ["O", 0.4346, 0.9798, 0.4895], ["Al", 0.5509, 0.2495, 0.5149], ["O", 0.5352, 0.3804, 0.4169], ["O", 0.6184, 0.8891, 0.5649], ["O", 0.4553, 0.761, 0.4875], ["Al", 0.9839, 0.4828, 0.5762], ["O", 0.3984, 0.5499, 0.5022], ["O", 0.2723, 0.0946, 0.5757], ["Al", 0.7988, 0.7763, 0.1843], ["O", 0.1265, 0.3783, 0.8618], ["O", 0.4263, 0.4401, 0.214], ["O", 0.0762, 0.1208, 0.428], ["Al", 0.9181, 0.0031, 0.1947], ["Al", 0.5172, 0.491, 0.5595], ["O", 0.9993, 0.2408, 0.0307], ["O", 0.6019, 0.0613, 0.1629], ["Al", 0.7736, 0.5568, 0.2461], ["Al", 0.3401, 0.0353, 0.7213], ["O", 0.8116, 0.1937, 0.6709], ["O", 0.2061, 0.5896, 0.8592], ["Al", 0.1425, 0.5221, 0.1247], ["O", 0.5723, 0.4436, 0.0272], ["Si", 0.4864, 0.1999, 0.8576], ["O", 0.4912, 0.6593, 0.1085], ["O", 0.9308, 0.343, 0.5458], ["O", 0.8936, 0.6032, 0.5274], ["Si", 0.42, 0.3988, 0.7248], ["O", 0.2889, 0.4283, 0.7241], ["Si", 0.5553, 0.4164, 0.1573], ["O", 0.6558, 0.541, 0.5203], ["Al", 0.5461, 0.4964, 0.8877], ["O", 0.9631, 0.9326, 0.8184], ["Al", 0.9587, 0.2053, 0.3742], ["Al", 0.9454, 0.8639, 0.9673], ["O", 0.9455, 0.146, 0.2343], ["O", 0.4655, 0.3379, 0.6094], ["O", 0.3882, 0.1405, 0.1688], ["O", 0.0334, 0.3188, 0.3094], ["Al", 0.0537, 0.7979, 0.2165], ["Al", 0.8932, 0.7188, 0.4276], ["O", 0.7448, 0.7205, 0.6902], ["O", 0.1077, 0.8787, 0.9478], ["O", 0.8655, 0.7388, 0.9196], ["O", 0.2783, 0.5731, 0.0732], ["O", 0.8167, 0.457, 0.3453], ["O", 0.5109, 0.5061, 0.7165], ["Al", 0.5782, 0.749, 0.0426], ["Si", 0.2227, 0.8559, 0.0318], ["O", 0.6639, 0.8244, 0.1349], ["O", 0.7006, 0.321, 0.5167], ["O", 0.5966, 0.1257, 0.5691], ["Si", 0.3636, 0.6686, 0.4426], ["O", 0.62, 0.7782, 0.9088], ["O", 0.5634, 0.2792, 0.1871], ["Al", 0.4061, 0.3406, 0.3428], ["Al", 0.0488, 0.2543, 0.1726], ["Al", 0.3883, 0.5901, 0.1834], ["O", 0.4682, 0.9695, 0.7196], ["O", 0.5098, 0.1777, 0.9904], ["O", 0.9365, 0.8058, 0.1195], ["O", 0.8013, 0.93, 0.2473], ["O", 0.025, 0.7206, 0.3449], ["O", 0.0745, 0.5089, 0.6903], ["O", 0.6378, 0.4874, 0.2444], ["Al", 0.7561, 0.8518, 0.6084], ["Al", 0.9062, 0.6149, 0.0112], ["O", 0.3685, 0.659, 0.307], ["Al", 0.1365, 0.2947, 0.9761], ["Si", 0.5192, 0.161, 0.1263], ["O", 0.2652, 0.3406, 0.3682], ["O", 0.7552, 0.9724, 0.6998], ["O", 0.6873, 0.5637, 0.859], ["Si", 0.8214, 0.2582, 0.5492], ["O", 0.4755, 0.3439, 0.8429], ["O", 0.3047, 0.7688, 0.9628], ["O", 0.2717, 0.0325, 0.3579], ["O", 0.2104, 0.9657, 0.7584], ["O", 0.8267, 0.4906, 0.7022], ["O", 0.2551, 0.2093, 0.9994], ["O", 0.1622, 0.1395, 0.1843], ["O", 0.0447, 0.9443, 0.2607], ["Al", 0.6839, 0.4317, 0.4067], ["Al", 0.7384, 0.2143, 0.8006], ["Al", 0.5978, 0.0177, 0.6671], ["Si", 0.3077, 0.6292, 0.9439], ["O", 0.7298, 0.3497, 0.8502], ["O", 0.1823, 0.7976, 0.1473], ["O", 0.7966, 0.6941, 0.3136], ["O", 0.0855, 0.5002, 0.4639], ["O", 0.6028, 0.1532, 0.7955], ["O", 0.8584, 0.8336, 0.5085], ["O", 0.2325, 0.7003, 0.4705], ["Al", 0.1207, 0.0921, 0.5667], ["Al", 0.8829, 0.0498, 0.7295], ["O", 0.2732, 0.9835, 0.0542], ["O", 0.4289, 0.1963, 0.42], ["Al", 0.768, 0.5918, 0.61], ["Si", 0.2725, 0.1174, 0.0961], ["Al", 0.1383, 0.0514, 0.3064], ["Si", 0.7927, 0.4692, 0.8346], ["Si", 0.1695, 0.4784, 0.7809], ["Si", 0.0985, 0.9769, 0.8342], ["O", 0.5758, 0.8917, 0.343], ["O", 0.0831, 0.1005, 0.8893]]}, "structure_after_r2scan": {"lattice_angstrom": [[11.639, -0.208, -0.056], [-0.208, 11.725, 0.128], [-0.056, 0.128, 11.912]], "sites_fractional": [["O", 0.3725, 0.1558, 0.797], ["O", 0.7906, 0.6283, 0.1169], ["O", 0.8898, 0.5016, 0.9309], ["O", 0.1321, 0.3761, 0.1127], ["Al", 0.7292, 0.713, 0.8407], ["O", 0.0311, 0.6133, 0.0894], ["O", 0.847, 0.1264, 0.8582], ["Al", 0.1318, 0.6264, 0.3903], ["Al", 0.6522, 0.9431, 0.2246], ["Si", 0.3551, 0.0774, 0.4535], ["O", 0.8427, 0.1726, 0.4533], ["O", 0.0128, 0.0732, 0.6548], ["O", 0.1585, 0.5367, 0.273], ["Al", 0.9578, 0.1212, 0.9544], ["O", 0.4273, 0.5868, 0.9028], ["Al", 0.1361, 0.4097, 0.3599], ["O", 0.9218, 0.9997, 0.0368], ["Si", 0.5243, 0.8794, 0.4601], ["O", 0.4344, 0.9756, 0.4871], ["Al", 0.548, 0.2524, 0.5203], ["O", 0.5324, 0.3859, 0.4227], ["O", 0.6195, 0.8919, 0.5605], ["O", 0.463, 0.7568, 0.4788], ["Al", 0.9881, 0.4889, 0.5772], ["O", 0.3948, 0.5482, 0.5042], ["O", 0.2729, 0.0879, 0.5731], ["Al", 0.7944, 0.777, 0.1838], ["O", 0.1225, 0.382, 0.865], ["O", 0.4244, 0.4318, 0.2145], ["O", 0.0741, 0.1088, 0.4246], ["Al", 0.9223, 0.9951, 0.1865], ["Al", 0.5161, 0.4938, 0.5611], ["O", 0.0036, 0.2363, 0.0311], ["O", 0.6065, 0.0621, 0.1551], ["Al", 0.7718, 0.5583, 0.2484], ["Al", 0.3413, 0.0317, 0.7214], ["O", 0.8098, 0.1939, 0.6709], ["O", 0.2077, 0.5928, 0.8596], ["Al", 0.139, 0.5249, 0.1271], ["O", 0.5668, 0.4441, 0.0291], ["Si", 0.4876, 0.2002, 0.858], ["O", 0.491, 0.6577, 0.1066], ["O", 0.9291, 0.3517, 0.5566], ["O", 0.8973, 0.6071, 0.5307], ["Si", 0.4191, 0.3995, 0.7256], ["O", 0.2873, 0.4276, 0.7285], ["Si", 0.5547, 0.4134, 0.1579], ["O", 0.6585, 0.5429, 0.5243], ["Al", 0.5423, 0.4973, 0.8913], ["O", 0.9613, 0.9337, 0.8183], ["Al", 0.9566, 0.1907, 0.3689], ["Al", 0.9432, 0.8646, 0.9654], ["O", 0.9452, 0.1372, 0.2312], ["O", 0.4634, 0.3386, 0.6133], ["O", 0.3913, 0.1381, 0.1688], ["O", 0.031, 0.3117, 0.3092], ["Al", 0.0534, 0.7912, 0.2105], ["Al", 0.8922, 0.7198, 0.4262], ["O", 0.7453, 0.7222, 0.6907], ["O", 0.1068, 0.8767, 0.9479], ["O", 0.8633, 0.7384, 0.9207], ["O", 0.2769, 0.5734, 0.073], ["O", 0.8164, 0.4626, 0.3499], ["O", 0.5092, 0.5103, 0.7155], ["Al", 0.5775, 0.7487, 0.0374], ["Si", 0.2239, 0.857, 0.0309], ["O", 0.6605, 0.8255, 0.1312], ["O", 0.7001, 0.3211, 0.5179], ["O", 0.5898, 0.1277, 0.5746], ["Si", 0.3664, 0.6648, 0.4375], ["O", 0.6212, 0.7772, 0.9056], ["O", 0.5712, 0.2775, 0.184], ["Al", 0.4019, 0.3434, 0.3501], ["Al", 0.0493, 0.2511, 0.1729], ["Al", 0.3898, 0.5835, 0.1821], ["O", 0.4672, 0.964, 0.7199], ["O", 0.5076, 0.179, 0.99], ["O", 0.933, 0.8075, 0.1178], ["O", 0.8021, 0.9272, 0.2439], ["O", 0.0232, 0.7189, 0.3422], ["O", 0.0793, 0.5151, 0.6898], ["O", 0.6356, 0.4867, 0.2445], ["Al", 0.7568, 0.8532, 0.606], ["Al", 0.9024, 0.6181, 0.0167], ["O", 0.3743, 0.6473, 0.3052], ["Al", 0.1394, 0.3009, 0.9807], ["Si", 0.5225, 0.1612, 0.1238], ["O", 0.2605, 0.3417, 0.3766], ["O", 0.7547, 0.9711, 0.6977], ["O", 0.6862, 0.5619, 0.8622], ["Si", 0.8225, 0.2617, 0.551], ["O", 0.4759, 0.3452, 0.843], ["O", 0.3067, 0.7727, 0.964], ["O", 0.2724, 0.0295, 0.3576], ["O", 0.2076, 0.9635, 0.7572], ["O", 0.8268, 0.4975, 0.7107], ["O", 0.2581, 0.2173, 0.0029], ["O", 0.1645, 0.139, 0.1843], ["O", 0.0479, 0.9383, 0.2536], ["Al", 0.6842, 0.4355, 0.4133], ["Al", 0.7417, 0.2148, 0.8008], ["Al", 0.5966, 0.0125, 0.6635], ["Si", 0.3095, 0.6326, 0.9455], ["O", 0.7354, 0.3468, 0.8554], ["O", 0.1849, 0.7963, 0.1459], ["O", 0.7936, 0.6956, 0.3131], ["O", 0.086, 0.5006, 0.4634], ["O", 0.6029, 0.1559, 0.7991], ["O", 0.8555, 0.8323, 0.5052], ["O", 0.2366, 0.7029, 0.4593], ["Al", 0.1199, 0.0862, 0.5633], ["Al", 0.8827, 0.0535, 0.7284], ["O", 0.273, 0.9876, 0.0504], ["O", 0.4274, 0.1977, 0.4225], ["Al", 0.7719, 0.5949, 0.6145], ["Si", 0.2738, 0.1201, 0.0956], ["Al", 0.1395, 0.0468, 0.3045], ["Si", 0.7934, 0.471, 0.8404], ["Si", 0.1705, 0.4814, 0.7829], ["Si", 0.0991, 0.9762, 0.8352], ["O", 0.5771, 0.9, 0.3395], ["O", 0.0883, 0.0996, 0.8875]]}, "run_times": ["r²SCAN and HSE06 on the channel's crystal in our DFT code (8 atoms): 44 s on 16 vCPUs (Intel Xeon).", "melt and quench of the insulator on the channel with PET-MAD, 10 runs (255 atoms): 656 to 3,814 s each on 16 vCPUs (AMD EPYC, Intel Xeon).", "r²SCAN relaxation of the stack in our DFT code, 10 runs (255 atoms): 214 to 877 s each on 16 vCPUs (AMD EPYC, Intel Xeon).", "melt, quench and vibrations of the glass with PET-MAD, on its energy's gradient, 6 runs (122 atoms): 3,114 to 6,176 s each on 4 vCPUs (AMD EPYC, Intel Xeon).", "r²SCAN relaxation of the glass in our DFT code, 6 runs (122 atoms): 150 to 490 s each on 16 vCPUs (AMD EPYC, Intel Xeon).", "levels of the glass in our DFT code, once with HSE06 and twice with dielectric-dependent PBE0, 6 runs (122 atoms): 171 to 415 s each on 16 vCPUs (AMD EPYC, Intel Xeon)."]}